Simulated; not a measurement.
{"formula": "KTlCoCl4", "space_group": "P2_1/m", "property": "altermagnetism and spin splitting", "method": {"name": "r²SCAN+U+rVV10 (U = 2.3 eV on Co)", "program": "dft", "known_error": "Its classing of a given order agreed with a second analysis for all 137 antiferromagnets in our tests, so it is as sure as the calculated order and structure."}, "notes": ["In the calculated order, spins are opposed in half of the Co–Co pairs at 5.60 Å and in half at 5.97 Å. The real crystal's pattern can be another.", "The values leave out spin–orbit coupling.", "The remaining notes are on the crystal's structure and ground state.", "In our tests on five chlorides and bromides, the gap in r²SCAN with a U was up to 1.5 eV too narrow.", "r²SCAN+U+rVV10 can choose the wrong magnetic order, or give one to a crystal that really has none."], "structure": {"cell": {"a": 6.647, "b": 6.922, "c": 8.994, "beta": 110.65}, "sites": [["K", "2e", 0.1918, 0.25, 0.4139], ["Tl", "2e", 0.3188, 0.25, 0.969], ["Co", "2e", 0.7115, 0.25, 0.7827], ["Cl", "2e", 0.8835, 0.25, 0.0527], ["Cl", "2e", 0.9376, 0.25, 0.6447], ["Cl", "4f", 0.5133, 0.494, 0.2877]], "relaxed_in": "r²SCAN+U+rVV10 (U = 2.3 eV on Co)", "starting_structure": "a calculated one from the Alexandria database"}, "values": {"is_altermagnet": false, "largest_spin_moment_within_a_sphere_μB": 2.57}, "ground_state": {"method": "r²SCAN+U+rVV10", "program": "dft", "energy_above_hull_meV_per_atom": 16, "magnetic_order": "antiferromagnetic"}, "notes_on_the_results": {"notes": ["It isn't an altermagnet, since a translation takes one spin's atoms to the other's, which makes the two spins' bands the same at every k-point. None of the orders that were searched is one."]}}